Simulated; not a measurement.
{"subject": "Diffusion of C as an interstitial along the coincidence interface of Al3Sc(111) with O-terminated α-quartz SiO2(0001)", "series": ["Interstitials diffusing along the coincidence interface of Al3Sc(111) with O-terminated α-quartz SiO2(0001), in which the moving element changes", "Diffusion of C as an interstitial along interfaces of Al3Sc (L12), in which the liner or cap changes"], "method": "Plane-wave PAW r²SCAN, at a cutoff of 540 eV, with no spin–orbit coupling, zero-point energy, tunnelling or entropy. The periodic cell has 148 sites and one defect, 10.0 Å from its images. Its size is fixed, as are the atoms at its second interface, 15.5 Å away through the Al3Sc and 10.6 Å on the other side. The perfect crystal's cell has 108 sites, and meshes that are about as dense. A learned potential proposed the defect's forms and the hops between them, some of several atoms at once, from 4.5 Å into the Al3Sc, where heights are negative, to 1.0 Å beyond the interface. The guest wasn't tried on the sites of the SiO2 or inside that, where it may lie lower. An optimiser of ours then relaxed on r²SCAN's forces the forms that might be lowest, and the forms and saddles of the lowest routes, aiming at 0.03 eV/Å, on 4 k-points and with a Gaussian smearing of 0.25 eV. Those runs had no spin. Hops in which atoms pass from site to site in a ring round the cell, or that take an antisite about half its width from the rest of the defect, were left out. Each relaxed hop was traced from end to end, in steps that move no atom by more than about 1 Å, so a short one may have no points but its ends and its top. No frequencies were calculated. Each energy is a single point on 27 k-points, with a search for lower electronic states, extrapolated from a smearing of 0.15 eV. There the program solves a few k-points and interpolates to the rest, and the search's trials take a coarser mesh. The other methods are such single points on r²SCAN's deciding structures, on 27 k-points, scaled to their own volume of Al3Sc: PBEsol (510 eV, lengths × 0.9961) and RPBE (510 eV, lengths × 1.0128). Lengths, charges and moments are r²SCAN's. A route is a chain of hops that carries C on without end, at least partly along the named direction, and its migration barrier is its highest point over that defect's lowest form. Each migration barrier counts from the lowest state in its own cell, so where the interface binds the mover it can have a higher one than the crystal and still carry more.", "known_errors": "In random cases without a gap, a second search, twice as hard and on another potential, changed the easiest direction's value by 0.03 eV on average (2% of the mean value), and by over 0.1 eV in 4 of 32, and the other direction's by 0.02 eV on average (1% of the mean value), and by over 0.1 eV in 3 of 32. In tests, mostly of metals' grain boundaries, a new search in a cell of about twice the area changed the easiest direction's value by 0.15 eV on average (8% of the mean value), and by over 0.1 eV in 7 of 12, and the other direction's by 0.13 eV on average (6% of the mean value), and by over 0.1 eV in 3 of 11. One ordered boundary or interface at 0 K isn't a real one, which is more disordered and has many routes.", "lab_check": "This sort missed its lab check, of activation energies along wires' interfaces. Differences between liners or caps were off by 0.39 eV, or 128% of their measured size. Real liners and caps are often amorphous, and ours are crystals.", "clean_interface": {"method": "r²SCAN", "surface_cells_of_wire_and_partner": [3, 4], "angle_between_their_shortest_lattice_vectors_deg": 30.0, "wire_strain_percent": 0, "partner_principal_strains_percent": [1.7, 1.7], "wire_thickness_A": 15.5, "partner_thickness_A": 10.6, "wire_atoms_in_a_full_layer": 12, "wire_atoms_added_at_the_interface": 8, "wires_outer_layers": [{"atoms": 8, "spacing_from_the_partners_first_layer_A": 1.27}], "pairs_across_the_interface": {"Al-O": {"shortest_A": 1.75, "within_2.24_A": {"pairs_per_nm2": 10.4, "mean_A": 1.86}}, "Al-Si": {"shortest_A": 2.98}, "Sc-O": {"shortest_A": 2.05, "within_2.83_A": {"pairs_per_nm2": 6.9, "mean_A": 2.21}}, "Sc-Si": {"shortest_A": 3.06, "within_3.37_A": {"pairs_per_nm2": 2.3, "mean_A": 3.07}}}, "work_of_parting_one_layer_within_the_wire_J_m2": 2.08, "partner": "Every layer of it has distorted, by 0.23 to 0.9 Å.", "found_by": "learned potentials' searches over translations and the number of the wire's formula units, with the lowest forms relaxed in r²SCAN. The orientation and termination were chosen, and the interface was kept sharp."}, "doubts": ["Some of these results are doubtful; see the notes after them."], "in_the_perfect_crystal": [{"defect": "C as an interstitial", "searched": {"PET-MAD": {"starts": 29, "forms": 3, "paths": 36}, "r²SCAN": {"forms": 3, "paths": 3}}, "forms": [{"form": "A", "C": {"neighbours_A": {"Al": [2.03, 2.03, 2.03, 2.03], "Sc": [2.17, 2.17]}, "next_atom_beyond_those_A": 3.58, "Voronoi_volume_A3": 8.9, "Bader_charge_e": -3.26}, "over_the_lowest_form_eV": {"r²SCAN": 0.0}}, {"form": "B", "C": {"neighbours_A": {"Al": [1.88, 1.88, 2.11, 2.12]}, "next_atom_beyond_those_A": 2.43, "Voronoi_volume_A3": 9.7, "Bader_charge_e": -3.13}, "over_the_lowest_form_eV": {"r²SCAN": 1.51}}], "main_hops": [{"hop": 1, "between_forms": ["B", "B"], "atoms_that_move_A": [["C", 1.8]], "C_at_the_top": {"neighbours_A": {"Al": [1.91, 2.13, 2.17, 2.17, 2.21]}, "next_atom_beyond_those_A": 2.99, "Voronoi_volume_A3": 10.8}, "top_over_its_two_ends_eV": {"r²SCAN": [0.3, 0.3]}, "top_over_the_lowest_form_eV": {"r²SCAN": 1.81}}, {"hop": 2, "between_forms": ["A", "B"], "atoms_that_move_A": [["C", 1.61]], "C_at_the_top": {"neighbours_A": {"Al": [1.87, 1.87, 2.37], "Sc": [2.14, 2.33]}, "next_atom_beyond_those_A": 2.91, "Voronoi_volume_A3": 10.5, "Bader_charge_e": -2.75}, "top_over_its_two_ends_eV": {"r²SCAN": [1.98, 0.47]}, "top_over_the_lowest_form_eV": {"r²SCAN": 1.98}}], "lowest_route_in_any_direction": {"hops_in_a_repeat": 3, "repeat_A": 4.09, "highest_hop": 2, "migration_barrier_eV": {"r²SCAN": 1.98, "PBEsol": 1.91, "RPBE": 1.75}}}], "at_the_interface": [{"defect": "C as an interstitial", "searched": {"PET-MAD": {"starts": 217, "forms": 96, "paths": 2067}, "r²SCAN": {"forms": 42, "paths": 31, "further_tops_looked_at": 72}}, "forms": [{"form": "A", "C": {"height_A": -1.56, "neighbours_A": {"Al": [2.05, 2.14], "Sc": [2.15, 2.2, 2.34]}, "next_atom_beyond_those_A": 3.08, "Voronoi_volume_A3": 13.4}, "over_the_lowest_form_eV": {"r²SCAN": 0.0}}, {"form": "B", "C": {"height_A": -1.54, "neighbours_A": {"Al": [2.05, 2.15], "Sc": [2.12, 2.2, 2.33]}, "next_atom_beyond_those_A": 3.17, "Voronoi_volume_A3": 13.4}, "over_the_lowest_form_eV": {"r²SCAN": 0.03}}, {"form": "C", "C": {"height_A": -1.48, "neighbours_A": {"Al": [1.99, 2.01, 2.13, 2.14], "Sc": [2.33]}, "next_atom_beyond_those_A": 3.09, "Voronoi_volume_A3": 12.6}, "atoms_between_sites": ["Al", "C", "Sc"], "host_atoms_well_off_their_sites": 2, "over_the_lowest_form_eV": {"r²SCAN": 0.04}}, {"form": "D", "C": {"height_A": -1.47, "neighbours_A": {"Al": [2.0, 2.01, 2.11, 2.18], "Sc": [2.33]}, "next_atom_beyond_those_A": 3.04, "Voronoi_volume_A3": 13.2}, "over_the_lowest_form_eV": {"r²SCAN": 0.14}}, {"form": "E", "C": {"height_A": -1.59, "neighbours_A": {"Al": [1.96, 1.98, 2.05, 2.12], "Sc": [2.4]}, "next_atom_beyond_those_A": 2.82, "Voronoi_volume_A3": 13.0}, "over_the_lowest_form_eV": {"r²SCAN": 0.53}}, {"form": "F", "C": {"height_A": -1.57, "neighbours_A": {"Al": [1.97, 2.03, 2.08, 2.39], "Sc": [2.22, 2.29]}, "next_atom_beyond_those_A": 3.16, "Voronoi_volume_A3": 10.4}, "atoms_between_sites": ["Al", "C", "Sc"], "host_atoms_well_off_their_sites": 2, "over_the_lowest_form_eV": {"r²SCAN": 0.71}}, {"form": "G", "C": {"height_A": -1.64, "neighbours_A": {"Al": [1.94, 2.01, 2.07, 2.16], "Sc": [2.23]}, "next_atom_beyond_those_A": 2.52, "Voronoi_volume_A3": 10.0}, "atoms_between_sites": ["Al", "C", "Sc"], "host_atoms_well_off_their_sites": 2, "over_the_lowest_form_eV": {"r²SCAN": 0.75}}, {"form": "H", "C": {"height_A": -1.62, "neighbours_A": {"Al": [1.98, 2.07, 2.08, 2.42], "Sc": [2.21, 2.27]}, "next_atom_beyond_those_A": 3.21, "Voronoi_volume_A3": 10.8}, "atoms_between_sites": ["Al", "C", "O", "O", "Sc"], "host_atoms_well_off_their_sites": 3, "over_the_lowest_form_eV": {"r²SCAN": 0.8}}, {"form": "I", "C": {"height_A": -1.54, "neighbours_A": {"Al": [1.94, 1.98, 1.99, 2.2], "Sc": [2.48]}, "next_atom_beyond_those_A": 3.07, "Voronoi_volume_A3": 12.0}, "atoms_between_sites": ["Al", "Al", "C", "O", "O", "O", "Sc"], "host_atoms_well_off_their_sites": 5, "over_the_lowest_form_eV": {"r²SCAN": 0.96}}, {"form": "J", "C": {"height_A": -1.79, "neighbours_A": {"Al": [1.9, 2.03, 2.04], "Sc": [2.12, 2.44]}, "next_atom_beyond_those_A": 2.82, "Voronoi_volume_A3": 12.1}, "atoms_between_sites": ["Al", "C", "O", "Sc"], "host_atoms_well_off_their_sites": 2, "over_the_lowest_form_eV": {"r²SCAN": 0.99}}], "main_hops": [{"hop": 1, "between_forms": ["H", "I"], "atoms_that_move_A": [["C", 1.87]], "C_at_the_top": {"height_A": -1.39, "neighbours_A": {"Al": [2.04, 2.15, 2.22, 2.41, 2.43], "Sc": [2.39]}, "next_atom_beyond_those_A": 2.71, "Voronoi_volume_A3": 11.6}, "top_over_its_two_ends_eV": {"r²SCAN": [0.55, 0.39]}, "top_over_the_lowest_form_eV": {"r²SCAN": 1.35}}, {"hop": 2, "between_forms": ["D", "E"], "atoms_that_move_A": [["C", 2.28]], "C_at_the_top": {"height_A": -1.42, "neighbours_A": {"Al": [1.97, 1.97, 2.05, 2.07]}, "next_atom_beyond_those_A": 2.81, "Voronoi_volume_A3": 13.4}, "top_over_its_two_ends_eV": {"r²SCAN": [1.22, 0.82]}, "top_over_the_lowest_form_eV": {"r²SCAN": 1.35}}, {"hop": 3, "between_forms": ["G", "J"], "atoms_that_move_A": [["Al", 1.12]], "Al_at_the_top": {"height_A": 0.23, "neighbours_A": {"O": [1.82, 1.86, 2.17], "C": [1.9]}, "next_atom_beyond_those_A": 2.63, "Voronoi_volume_A3": 12.2}, "top_over_its_two_ends_eV": {"r²SCAN": [0.66, 0.42]}, "top_over_the_lowest_form_eV": {"r²SCAN": 1.41}}, {"hop": 4, "between_forms": ["G", "F"], "atoms_that_move_A": [["C", 2.83], ["Al", 0.85]], "C_at_the_top": {"height_A": -1.16, "neighbours_A": {"Al": [1.93, 2.11, 2.23], "Sc": [2.15]}, "next_atom_beyond_those_A": 2.64, "Voronoi_volume_A3": 11.9}, "top_over_its_two_ends_eV": {"r²SCAN": [0.92, 0.97]}, "top_over_the_lowest_form_eV": {"r²SCAN": 1.67}}], "lowest_route_along_[10-1]": {"highest_hop": 4, "migration_barrier_eV": {"r²SCAN": 1.67, "PBEsol": 1.57, "RPBE": 1.43}}, "lowest_route_along_[-12-1]": {"highest_hop": 4, "migration_barrier_eV": {"r²SCAN": 1.67, "PBEsol": 1.57, "RPBE": 1.43}}}], "result": {"in the perfect crystal": {"migration_barrier_eV": {"r²SCAN": 1.98, "PBEsol": 1.91, "RPBE": 1.75}}, "along [10-1]": {"migration_barrier_eV": {"r²SCAN": 1.67, "PBEsol": 1.57, "RPBE": 1.43}}, "along [-12-1]": {"migration_barrier_eV": {"r²SCAN": 1.67, "PBEsol": 1.57, "RPBE": 1.43}}, "easiest_top_over_the_lowest_state_in_the_perfect_crystal_eV": {"r²SCAN": 0.41, "PBEsol": 0.43, "RPBE": 0.34}, "with_the_segregation_energy_counted": {"about": "That difference plus the segregation energy is the change in the activation energy of the flux that this defect carries, while it's dilute and in equilibrium with the perfect crystal. A strongly bound one soon fills its sites, and then gains less. Another defect may carry more.", "easiest_direction_less_the_perfect_crystal_eV": {"r²SCAN": -1.57, "PBEsol": -1.48, "RPBE": -1.41}, "agreement": "The methods agree on the sign. In r²SCAN, PBEsol and RPBE that flux has a lower activation energy along the interface. They span 0.16 eV, or 10% of the largest."}, "log10_rates": {"about": "The common logarithm of (kT/h) exp(−E/kT), per second, with that migration barrier as E. The prefactor is assumed, and entropies and correlation are left out, so it may be off by a few powers of ten. It's for a defect that is already there.", "at_100_C": {"easiest direction": {"r²SCAN": -9.7, "PBEsol": -8.3, "RPBE": -6.4, "spread": 3.3}, "perfect crystal": {"r²SCAN": -13.9, "PBEsol": -12.9, "RPBE": -10.7, "spread": 3.2}}, "at_400_C": {"easiest direction": {"r²SCAN": 0.6, "PBEsol": 1.4, "RPBE": 2.4, "spread": 1.8}, "perfect crystal": {"r²SCAN": -1.7, "PBEsol": -1.2, "RPBE": 0.0, "spread": 1.7}}}}, "structures": {"of": "C as an interstitial, at the interface, relaxed in r²SCAN", "cell_A": [[8.6688, 5.0049, 0.0], [-8.6688, 5.0049, 0.0], [-0.9895, 0.6145, 26.0755]], "interface_at_z_A": 13.04, "symbols": "Sc Al Al Al Sc Al Al Al Sc Al Al Al Si Si Si Si O O O O O O O O Sc Al Al Al Sc Al Al Al Sc Al Al Al Sc Al Al Al Sc Al Al Al Sc Al Al Al Sc Al Al Al Sc Al Al Al Sc Al Al Al Sc Al Al Al Sc Al Al Al Sc Al Al Al Sc Al Al Al Sc Al Al Al Sc Al Al Al O O O O O O O O Si Si Si Si O O O O O O O O Si Si Si Si O O O O O O O O Si Si Si Si O O O O O O O O Si Si Si Si O O O O O O O O Al Al Sc Sc Al Al Al Al C", "lowest_form_A": [[6.62, 5.9, 24.07], [-0.45, 3.31, 24.2], [0.95, 0.93, 24.43], [4.86, -1.76, 24.42], [3.77, 0.8, 24.43], [5.02, 3.24, 24.4], [6.53, 0.67, 23.71], [2.22, 3.28, 23.62], [0.77, 5.94, 24.16], [2.31, 8.43, 23.85], [3.84, 5.72, 24.38], [-0.73, 8.46, 24.28], [2.35, 1.06, 21.57], [6.81, -1.49, 21.54], [7.24, 3.11, 21.75], [2.38, 6.01, 21.69], [2.1, 2.58, 21.96], [6.52, -0.01, 22.06], [7.32, 4.43, 22.68], [1.9, 7.37, 22.42], [2.56, 5.07, 23.05], [7.75, 2.05, 22.97], [7.21, -2.46, 22.8], [2.21, 0.18, 22.99], [1.84, 8.52, 0.44], [3.28, 1.05, 0.58], [4.73, -1.42, 0.65], [0.37, 1.1, 0.51], [7.62, -1.37, 0.39], [0.39, 6.07, 0.5], [1.87, 3.62, 0.5], [6.16, 1.1, 0.62], [4.7, 3.54, 0.66], [6.21, 6.06, 0.58], [7.58, 3.6, 0.48], [3.35, 6.06, 0.43], [4.74, 6.91, 2.92], [6.2, -0.6, 2.9], [7.64, -3.06, 2.86], [3.28, -0.59, 2.91], [1.86, 1.93, 2.88], [3.28, 4.44, 2.91], [4.75, 1.91, 2.94], [0.4, 4.43, 2.86], [7.64, 1.95, 2.88], [0.42, 9.44, 2.87], [1.85, 6.93, 2.88], [6.19, 4.43, 2.94], [7.65, 5.3, 5.25], [0.44, 2.79, 5.23], [1.87, 0.28, 5.25], [6.21, -2.22, 5.26], [4.77, 0.25, 5.27], [6.2, 2.78, 5.27], [7.66, 0.28, 5.23], [3.32, 2.78, 5.27], [1.88, 5.3, 5.27], [3.32, 7.77, 5.28], [4.76, 5.28, 5.3], [0.43, 7.79, 5.23], [1.88, 8.62, 7.62], [3.33, 1.1, 7.6], [4.78, -1.39, 7.68], [0.42, 1.11, 7.59], [7.7, -1.37, 7.58], [0.44, 6.13, 7.6], [1.89, 3.65, 7.61], [6.19, 1.11, 7.6], [4.76, 3.62, 7.68], [6.21, 6.14, 7.67], [7.66, 3.63, 7.58], [3.34, 6.13, 7.71], [4.8, 6.99, 10.13], [6.33, -0.54, 9.96], [7.66, -2.91, 10.1], [3.29, -0.54, 9.99], [1.86, 2.0, 9.86], [3.29, 4.48, 10.25], [4.75, 1.82, 9.98], [0.48, 4.51, 10.01], [7.66, 1.98, 9.89], [0.41, 9.47, 9.94], [1.84, 6.89, 10.18], [6.35, 4.54, 9.96], [3.24, 2.98, 13.89], [-0.44, 5.66, 13.84], [0.12, 0.36, 13.36], [3.9, -2.05, 13.55], [0.65, 3.34, 13.34], [5.33, 1.35, 13.34], [5.7, 6.02, 13.66], [1.05, 7.92, 13.69], [0.11, 4.33, 14.5], [4.36, 2.02, 14.48], [4.55, 6.82, 14.51], [0.37, 9.2, 14.48], [3.71, 0.7, 15.19], [7.56, -1.7, 15.02], [7.68, 3.63, 15.12], [3.42, 5.77, 14.98], [1.12, 4.65, 15.72], [5.24, 2.8, 15.58], [5.22, -2.45, 15.78], [1.26, -0.14, 15.65], [2.62, 0.42, 16.33], [6.61, -1.88, 16.37], [6.6, 3.28, 16.26], [2.47, 5.38, 16.24], [2.39, 1.77, 17.21], [6.46, -0.43, 17.03], [6.28, 4.63, 17.08], [2.14, 6.77, 17.0], [3.19, 4.33, 17.23], [7.15, 2.13, 17.26], [7.23, -2.94, 17.41], [3.18, -0.76, 17.26], [2.8, 3.04, 18.14], [6.98, 0.73, 18.05], [7.0, 5.62, 18.13], [2.78, 7.89, 17.99], [4.07, 2.73, 19.08], [-0.26, 5.32, 18.65], [-0.25, 9.99, 18.54], [4.13, 7.31, 18.64], [1.52, 3.42, 19.04], [5.88, 0.86, 19.23], [6.05, 5.76, 19.45], [1.7, 8.24, 19.13], [0.46, 4.39, 19.76], [4.9, 1.79, 20.12], [4.86, 6.74, 19.95], [0.58, 9.24, 19.71], [3.84, 0.88, 20.94], [-0.65, 3.47, 20.47], [-0.4, 8.26, 20.53], [3.75, 5.98, 20.86], [1.18, 5.39, 20.82], [5.8, 2.72, 21.12], [5.48, -2.09, 20.83], [1.26, 0.4, 20.58], [-0.02, 6.77, 12.55], [5.15, 4.86, 12.31], [4.94, -0.5, 12.38], [7.53, -2.93, 12.96], [2.45, 8.1, 12.45], [6.15, 2.52, 12.15], [2.21, 3.02, 12.46], [1.53, 0.49, 12.08], [6.36, -1.92, 11.48]], "top_of_the_easiest_route_A": [[6.62, 5.9, 24.07], [-0.45, 3.31, 24.2], [0.95, 0.93, 24.43], [4.86, -1.76, 24.42], [3.77, 0.8, 24.43], [5.02, 3.24, 24.4], [6.53, 0.67, 23.71], [2.22, 3.28, 23.62], [0.77, 5.94, 24.16], [2.31, 8.43, 23.85], [3.84, 5.72, 24.38], [-0.73, 8.46, 24.28], [2.35, 1.06, 21.57], [6.81, -1.49, 21.54], [7.24, 3.11, 21.75], [2.38, 6.01, 21.69], [2.1, 2.58, 21.96], [6.52, -0.01, 22.06], [7.32, 4.43, 22.68], [1.9, 7.37, 22.42], [2.56, 5.07, 23.05], [7.75, 2.05, 22.97], [7.21, -2.46, 22.8], [2.21, 0.18, 22.99], [1.81, 8.47, 0.44], [3.25, 0.99, 0.58], [4.69, -1.48, 0.63], [0.34, 1.05, 0.51], [7.58, -1.42, 0.4], [0.36, 6.03, 0.49], [1.83, 3.58, 0.49], [6.13, 1.05, 0.62], [4.66, 3.49, 0.65], [6.17, 6.01, 0.57], [7.55, 3.55, 0.48], [3.31, 6.01, 0.43], [4.68, 6.82, 2.9], [6.14, -0.68, 2.89], [7.58, -3.16, 2.86], [3.22, -0.68, 2.9], [1.8, 1.85, 2.87], [3.22, 4.35, 2.9], [4.69, 1.83, 2.94], [0.35, 4.34, 2.85], [7.58, 1.86, 2.88], [0.35, 9.36, 2.87], [1.79, 6.84, 2.87], [6.13, 4.34, 2.93], [7.57, 5.16, 5.25], [0.35, 2.66, 5.24], [1.78, 0.15, 5.24], [6.12, -2.35, 5.25], [4.68, 0.14, 5.25], [6.12, 2.65, 5.26], [7.57, 0.15, 5.23], [3.24, 2.66, 5.25], [1.8, 5.17, 5.24], [3.24, 7.65, 5.27], [4.68, 5.16, 5.28], [0.36, 7.67, 5.23], [1.77, 8.46, 7.64], [3.21, 0.96, 7.56], [4.66, -1.54, 7.63], [0.31, 0.97, 7.58], [7.56, -1.52, 7.59], [0.34, 5.97, 7.57], [1.77, 3.49, 7.59], [6.07, 0.94, 7.59], [4.67, 3.48, 7.67], [6.09, 5.99, 7.61], [7.56, 3.5, 7.61], [3.24, 5.98, 7.66], [4.67, 6.77, 10.05], [6.17, -0.74, 10.04], [7.56, -3.17, 9.92], [3.22, -0.74, 9.94], [1.74, 1.81, 9.86], [3.19, 4.28, 10.13], [4.55, 1.72, 9.92], [0.34, 4.32, 10.0], [7.56, 1.78, 9.8], [0.39, 9.31, 10.06], [1.72, 6.7, 10.21], [6.21, 4.26, 10.05], [3.77, 3.25, 13.53], [-0.53, 5.77, 13.64], [0.45, 0.34, 13.56], [4.06, -2.25, 13.38], [1.11, 3.72, 13.43], [5.34, 1.16, 13.48], [5.57, 5.6, 13.48], [1.18, 7.88, 13.82], [0.17, 4.54, 14.4], [4.43, 2.08, 14.47], [4.68, 6.64, 14.39], [0.53, 9.14, 14.66], [3.38, 1.04, 15.11], [7.77, -1.53, 15.04], [7.74, 3.64, 15.14], [3.49, 5.77, 15.01], [1.02, 5.09, 15.69], [5.29, 2.79, 15.6], [5.48, -2.56, 15.54], [1.28, -0.25, 15.94], [2.59, 0.55, 16.43], [6.77, -1.87, 16.26], [6.66, 3.27, 16.29], [2.45, 5.56, 16.24], [2.33, 1.85, 17.33], [6.43, -0.49, 17.03], [6.31, 4.61, 17.1], [2.28, 7.0, 16.95], [3.07, 4.43, 17.24], [7.19, 2.08, 17.22], [7.3, -2.96, 17.34], [3.4, -0.57, 17.28], [2.79, 3.15, 18.19], [6.96, 0.68, 18.02], [7.02, 5.65, 18.12], [2.9, 8.06, 17.98], [4.11, 2.82, 19.06], [-0.27, 5.31, 18.65], [-0.25, 10.01, 18.56], [4.2, 7.42, 18.64], [1.56, 3.48, 19.15], [5.86, 0.88, 19.18], [6.06, 5.81, 19.42], [1.77, 8.37, 19.1], [0.44, 4.42, 19.8], [4.9, 1.82, 20.08], [4.86, 6.77, 19.95], [0.59, 9.26, 19.72], [3.82, 0.91, 20.89], [-0.67, 3.46, 20.46], [-0.37, 8.25, 20.54], [3.72, 5.98, 20.79], [1.12, 5.42, 20.87], [5.81, 2.72, 21.1], [5.46, -2.1, 20.88], [1.22, 0.42, 20.62], [-0.04, 7.06, 12.55], [4.75, 4.34, 12.35], [4.6, -0.47, 12.41], [7.45, -4.51, 12.39], [2.48, 7.88, 12.44], [5.95, 1.94, 11.97], [2.24, 3.03, 12.35], [1.81, 0.41, 12.21], [7.18, -6.59, 11.87]]}, "notes_on_the_results": {"doubts": ["For C as an interstitial, at the interface: in this narrow cell it can travel through its periodic image, by a closed row of displaced atoms or by leaving a part of itself behind, which is no lone defect's route. Such forms, and the hops whose proposed paths do so, were set aside, though one such form lies 0.12 eV lower in r²SCAN, at the relaxations' settings. "]}, "run_times": ["search for forms and paths on the learned potential PET-MAD, 2 runs (149 atoms): 2,383 to 5,961 s each on 16 vCPUs (AMD EPYC).", "r²SCAN relaxations of forms, paths and saddles in the DFT code, 128 runs (109 to 149 atoms): 87 to 4,340 s each on 8 vCPUs (AMD EPYC, AMD EPYC 9755, Intel Xeon).", "search for forms and paths on the learned potential PET-MAD, 32 runs (109 to 149 atoms): 2 to 3,958 s each on 8 vCPUs (AMD EPYC, Intel Xeon).", "r²SCAN single point, with a search for lower electronic states, in the DFT code, 14 runs (149 atoms): 33 to 45 s each on one H100.", "PBEsol stresses of the perfect crystal, for its lattice, in the DFT code (4 atoms): 5 s on 16 vCPUs (AMD EPYC).", "PBEsol single point, with a search for lower electronic states, in the DFT code, 3 runs (149 atoms): 19 to 30 s each on one H100.", "RPBE stresses of the perfect crystal, for its lattice, in the DFT code (4 atoms): 5 s on 16 vCPUs (AMD EPYC).", "RPBE single point, with a search for lower electronic states, in the DFT code, 3 runs (149 atoms): 20 to 27 s each on one H100.", "r²SCAN single point, with a search for lower electronic states, in the DFT code (148 atoms): 692 s on 16 vCPUs (AMD EPYC).", "PBEsol single point, with a search for lower electronic states, in the DFT code (148 atoms): 256 s on 16 vCPUs (AMD EPYC).", "RPBE single point, with a search for lower electronic states, in the DFT code (148 atoms): 283 s on 16 vCPUs (AMD EPYC).", "r²SCAN single point, with a search for lower electronic states, in the DFT code, 5 runs (108 to 109 atoms): 300 to 405 s each on 8 vCPUs (AMD EPYC, Intel Xeon).", "PBEsol single point, with a search for lower electronic states, in the DFT code, 3 runs (108 to 109 atoms): 103 to 174 s each on 8 vCPUs (AMD EPYC, Intel Xeon).", "RPBE single point, with a search for lower electronic states, in the DFT code, 3 runs (108 to 109 atoms): 120 to 147 s each on 8 vCPUs (AMD EPYC, Intel Xeon)."]}